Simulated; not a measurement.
{"formula": "Ba2AgZn3In4", "space_group": "P-4m2", "property": "electric field gradients and quadrupole couplings", "method": {"name": "r²SCAN", "program": "dft", "known_error": "In our tests on 74 crystals, 83 quadrupole couplings of various elements lay typically 10% from the measured ones, and within 25% four times in five, though small ones can be far off."}, "notes": ["The gradients are for atoms at rest. Vzz is the tensor's principal value of largest size. A coupling is the size of eQVzz/h, for the isotope's tabulated quadrupole moment Q (Stone, IAEA, INDC(NDS)-0833, 2021). A site's number counts its element's sites in the structure's order.", "Spin–orbit coupling is left out, which can move the gradients at and beside In. In our tests it moved some heavy elements' by next to nothing, and Bi's in Bi₂Se₃ by over half."], "caution": "Some of these results are doubtful; see the notes after them.", "values": {"sites": {"Ba": {"Vzz_1e21_V_per_m2": 2.77, "asymmetry": 0.29, "isotope": "137Ba", "quadrupole_coupling_size_MHz": 15.8, "highest_NQR_line_MHz": 8.02}, "Ag": {"Vzz_1e21_V_per_m2": 0.97, "asymmetry": 0.0}, "Zn1": {"Vzz_1e21_V_per_m2": -0.94, "asymmetry": 0.0, "isotope": "67Zn", "quadrupole_coupling_size_MHz": 2.77, "highest_NQR_line_MHz": 0.83}, "Zn2": {"Vzz_1e21_V_per_m2": 0.14, "asymmetry": 0.82, "isotope": "67Zn", "quadrupole_coupling_size_MHz": 0.413, "highest_NQR_line_MHz": 0.112}, "In1": {"Vzz_1e21_V_per_m2": -8.35, "asymmetry": 0.0, "Vzz_axis": "along c", "isotope": "115In", "quadrupole_coupling_size_MHz": 156, "highest_NQR_line_MHz": 26.0}, "In2": {"Vzz_1e21_V_per_m2": -7.28, "asymmetry": 0.0, "Vzz_axis": "along c", "isotope": "115In", "quadrupole_coupling_size_MHz": 136, "highest_NQR_line_MHz": 22.6}, "In3": {"Vzz_1e21_V_per_m2": -2.56, "asymmetry": 0.1, "Vzz_axis": "at right angles to c", "isotope": "115In", "quadrupole_coupling_size_MHz": 47.8, "highest_NQR_line_MHz": 7.96}}}, "structure": {"cell": {"a": 4.767, "c": 11.398}, "sites": [["Ba", "2g", 0, 0.5, 0.2455], ["Ag", "1a", 0, 0, 0], ["Zn", "1b", 0.5, 0.5, 0], ["Zn", "2g", 0, 0.5, 0.6345], ["In", "1c", 0.5, 0.5, 0.5], ["In", "1d", 0, 0, 0.5], ["In", "2g", 0, 0.5, 0.8751]], "relaxed_in": "r²SCAN", "starting_structure": "a calculated one from the Alexandria database"}, "ground_state": {"method": "r²SCAN", "program": "dft", "energy_above_hull_meV_per_atom": 55, "magnetic_order": "none"}, "notes_on_the_results": {"notes": ["By Löwdin's projections, In1's p orbital along the axis of Vzz holds 0.95 electrons, and the two across it 0.75 each on average; In2's p orbital along the axis of Vzz holds 0.94 electrons, and the two across it 0.76 each on average; In3's p orbital along the axis of Vzz holds 0.95 electrons, and the two across it 0.87 each on average. These counts move charge from anions to cations, so they compare only between sites with like neighbours, and to about 0.03 electron. In our tests an imbalance of under 0.2 electron followed the gradient poorly.", "At Ba, Ag, Zn1 and Zn2, a coarser mesh of k-points may change the gradient by up to a quarter, or by 0.04 × 10²¹ V/m² where it is small.", "Where the asymmetry is near 1, Vzz's sign and axis say little."]}, "run_times": {"this_property": ["r²SCAN single point with electric field gradients, 2 runs (10 atoms): 17 s (726 k-points) and 22 s (1,440 k-points) on 16 vCPUs (AMD EPYC).", "r²SCAN single point (10 atoms, 384 k-points): 45 s on 4 vCPUs (AMD EPYC).", "Together these used 13 vCPU-minutes."]}}